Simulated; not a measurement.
{"property": "migration barrier of a dopant or an impurity", "host": "WSe2", "host_structure": "bulk 2H", "guest": "Fe", "defect": "interstitial Fe", "charge": 0, "unpaired_electrons": 2, "choice_of_charge": "A rough first look in r²SCAN tried the charges +3, +2, +1 and 0, and set aside +3, for which it had no lowest form that held its carriers. This one was taken as the lowest of the rest over part of the gap. It needn't be the stable one at a given Fermi level.", "definition": "The highest point of the lowest path that was found on which the guest can travel without end in at least one direction, counted from the defect's lowest form (a form is a relaxed local minimum), at a fixed charge and spin. As for diffusion in equilibrium, the path needn't pass through that form, though a guest that starts there has to get out of it first. The guest may take a host atom's site while that atom stays beside it (within 3.3 Å for the lowest form, unless the path has a lower one, and about 4.7 Å on the way, or 0.3 Å more in the larger cell). It leaves out the energy to form the defect, and any trapping at others.", "method": "Plane-wave PAW DFT in our DFT code, on the host's measured lattice (Schutte et al., 1987, doi:10.1016/0022-4596(87)90057-0), with the supercell fixed and all atoms free, but for one far atom in each layer, whose two coordinates along the layer were fixed to keep the layers in register. Forms were relaxed from many starts and joined by climbing-image elastic bands, in r²SCAN at 420 eV, in 72 sites with one mean-value k-point. The search then went on from its low forms and hops in 192 sites with one mean-value k-point. In all it took 79 relaxations and 44 bands in r²SCAN. r²SCAN's barrier is from single points on the deciding structures, at 520 eV with 2×2×2 k-points. HSE06's adds to each of those the change from r²SCAN to HSE06 in the 72-site cell, where both relaxed the forms and the bands. HSE06 had no search of its own. The number of unpaired electrons was held, and a path on which it changes could be lower. There is no zero-point, thermal, spin–orbit or added dispersion term.", "known_errors": "Against measured barriers of interstitials, r²SCAN missed 13 in covalent semiconductors, mostly silicon, by 0.11 eV on average (at worst 0.75 too low); 5 of H, Li and He in TiO₂, SnO₂ and In₂O₃ by 0.42 eV on average (at worst 1.15 too low); and 10 loosely measured ones, most in nitrides, by 0.43 eV on average (at worst 1.15 too low). HSE06 did about as well. None was of a halogen or in HfO₂, ZrO₂ or Al₂O₃, and a measured barrier can include trapping or be along a harder direction. The search can miss a lower form or path. A second one, with other random starts and twice the effort, moved 3 of 97 barriers by over 0.1 eV. VASP, on the same structures, came within 0.02 eV of 18 r²SCAN barriers of closed-shell defects in hosts with a gap, on average, and 0.11 at worst.", "migration_barrier_eV": {"r2SCAN": 0.7, "HSE06": 0.51}, "r2SCAN_barrier_is_for_travel": "within the (0 0 1) plane", "directions": {"about": "These are r²SCAN's as relaxed, and those by extent count from form A. Directions and planes are in the conventional cell, and stand for their equivalents, which together may span more dimensions than one path does. All but the lowest had a lighter search, and so are upper bounds.", "r2SCAN_barriers_by_extent_of_travel_eV": {"within the (0 0 1) plane": 0.69, "in all three dimensions": 1.38}}, "path": {"about": "Structures and energies here are r²SCAN's as relaxed, before the final single points, and energies count from form A. A letter stands for all of a form's copies by symmetry, and a hop may be taken either way. Up to five of the lowest forms are listed, with those on the path. Other atoms than those named may lie well off their sites.", "forms": {"A": {"r2SCAN_energy_eV": 0.0, "is": "Fe between the sites. Nearest to the guest are 4 Se at 2.27 to 2.29 Å and 1 W at 2.62 Å."}, "B": {"r2SCAN_energy_eV": 0.39, "is": "Fe between the sites. Nearest to the guest are 6 Se at 2.50 Å."}, "C": {"r2SCAN_energy_eV": 0.79, "is": "Fe between the sites. Nearest to the guest are 3 Se at 2.27 to 2.28 Å and 2 Se at 2.81 to 2.82 Å."}, "D": {"r2SCAN_energy_eV": 1.29, "is": "Fe between the sites. Nearest to the guest are 3 Se at 2.28 Å and 3 W at 2.31 to 2.32 Å."}, "E": {"r2SCAN_energy_eV": 1.35, "is": "Fe between the sites. Nearest to the guest are 3 Se at 2.18 to 2.26 Å and 3 W at 2.32 to 2.48 Å."}}, "hops": [{"hop": 1, "between": ["B", "A"], "largest_moves": "Fe by 2.0 Å", "r2SCAN_energies_along_it_eV": [0.39, 0.69, 0.49, 0.09, 0.0], "is_the_highest": true, "its_moments_or_occupations_change_on_the_way": true}], "a_sequence_of_hops_that_repeats": [1, 1], "at_the_highest_saddle": "Nearest to the guest are 3 Se at 2.26 to 2.27 Å."}, "r2SCAN_as_relaxed_by_sites_in_the_supercell_eV": {"72": 0.71, "192": 0.69, "72, for the larger cell's form and saddle": 0.71}, "structures": {"about": "The cells are the host's measured ones. The atoms are those within 4.5 Å of the guest, in Å from it, as r²SCAN relaxed them. The saddle needn't lie beside the lowest form.", "space_group": "P6_3/mmc (194)", "conventional_cell_ang": [[3.282, 0.0, 0.0], [-1.641, 2.842, 0.0], [0.0, 0.0, 12.96]], "supercell_ang": [[13.128, 0.0, 0.0], [-6.564, 11.369, 0.0], [0.0, 0.0, 25.92]], "lowest_form": ["Fe 0.00 0.00 0.00", "Se -1.78 -1.03 -0.96", "Se 1.78 -1.02 -0.96", "Se 0.00 2.06 -0.96", "Se 0.00 0.00 2.29", "W 0.00 0.00 -2.62", "Se 0.00 -3.80 -1.01", "Se -3.29 1.90 -1.01", "Se 3.29 1.90 -1.02", "Se -3.28 0.00 2.20", "Se -1.64 -2.84 2.20", "Se -1.64 2.84 2.20", "Se 1.64 2.84 2.20", "Se 3.28 0.00 2.20", "Se 1.64 -2.84 2.20", "W 1.63 -2.87 -2.70", "W -1.64 -2.87 -2.70", "W -1.67 2.85 -2.70", "W -3.30 0.02 -2.70", "W 1.67 2.85 -2.70", "W 3.31 0.02 -2.70", "W 0.00 1.93 3.89", "W -1.67 -0.97 3.89", "W 1.67 -0.97 3.89"], "highest_saddle": ["Fe 0.00 0.00 0.00", "Se -1.03 -1.46 1.38", "Se 0.75 1.62 1.38", "Se -1.01 0.59 -1.94", "Se 2.27 -1.31 1.36", "Se 0.63 -2.23 -1.85", "Se 2.26 0.58 -1.85", "W -0.95 0.56 3.01", "Se -2.61 1.51 1.35", "W 0.65 -2.29 3.05", "W 2.31 0.59 3.05", "Se -2.64 -2.25 -1.85", "W -1.01 -1.33 -3.56", "Se 0.64 3.42 -1.85", "W 0.66 1.55 -3.56", "W 2.28 -1.31 -3.53", "Se 0.65 -4.18 1.36", "Se 3.95 1.53 1.37"]}, "warnings_in_any_run_including_those_set_aside": {"cutoff_below_recommended": "The cutoff of 420 eV is below the recommended 500 eV.", "changed_orbitals": "An atom's p, d or f electrons moved to other orbitals or atoms between two SCF runs.", "changed_spin": "The magnetic moment of an atom or the cell changed by 0.3 Bohr magnetons between two SCF runs.", "neb_electronic_states": "The barrier may be based on energies from two different electronic states.", "neb_end_point": "The first end point has a residual force of 0.0627 eV/Å, so the barrier from this end point is underestimated.", "gap_may_close": "The band gap may be spurious or overestimated because this calculation uses exact exchange with too few k-points."}, "run_times": ["a first look at one charge, with several r²SCAN relaxations side by side, in our DFT code (73 atoms): 1,356 s on 16 vCPUs (AMD EPYC).", "a stretch of the search, which is many r²SCAN relaxations and elastic bands, in our DFT code, 5 runs (73 atoms): 6,456 to 11,359 s each on 16 vCPUs (AMD EPYC).", "r²SCAN single point, in our DFT code, 4 runs (73 atoms): 27 to 83 s each on 16 vCPUs (AMD EPYC).", "a stretch of the search, which is many r²SCAN relaxations and elastic bands, in our DFT code, 3 runs (193 atoms): 1,500 to 8,312 s each on 32 vCPUs (Intel Xeon).", "r²SCAN single point, at the higher cutoff and on the finer mesh, in our DFT code, 2 runs (193 atoms): 551 to 1,489 s each on 32 vCPUs (AMD EPYC).", "relaxations in r²SCAN and then in HSE06, in our DFT code (73 atoms): 822 s on 16 vCPUs (AMD EPYC).", "elastic bands in r²SCAN and then in HSE06, with their ends' relaxations, in our DFT code (73 atoms): 2,627 s on 16 vCPUs (AMD EPYC).", "elastic bands in r²SCAN and then in HSE06, with their ends' relaxations, in our DFT code (73 atoms): 1,996 s on 32 vCPUs (AMD EPYC).", "HSE06 single point, in our DFT code (73 atoms): 433 s on 16 vCPUs (AMD EPYC)."]}